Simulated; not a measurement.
{"formula": "Ba6Ge25", "space_group": "P4_132", "property": "a calculation that gave no result", "of": "relaxed structure and ground state", "method": {"name": "vdW-DF3-opt2", "program": "VASP 6.6.1", "in_general": "The crystal is relaxed with density functional theory in VASP, a plane-wave PAW code, using vdW-DF3-opt2, a nonlocal van der Waals functional, with spin. DFT starts from a learned potential's guess (PET-MAD or PET-OMat) where that lies near the starting structure, and from the starting structure too where the guess goes far. A few collinear magnetic orders are tried wherever a moment survives, and the relaxation keeps the starting symmetry unless such an order lowers it. All this is at 0 K, for perfectly ordered crystals, without zero-point energy, spin–orbit coupling or a Hubbard U. VASP gives the energies, forces and stresses, and our own optimiser moves the atoms and the cell, with the stress corrected for the finite cutoff."}, "notes": ["Its times may leave out other runs that it had begun."], "structure": {"relaxed_in": null, "starting_structure": "a measured one from the Crystallography Open Database", "before_relaxation": {"space_group": "P4_132", "cell": {"a": 14.556}, "sites": [["Ba", "4a", 0.375, 0.375, 0.375], ["Ba", "8c", 0.0607, 0.0607, 0.0607], ["Ba", "12d", 0.125, 0.1887, 0.4387], ["Ge", "8c", 0.2182, 0.2182, 0.2182], ["Ge", "8c", 0.8249, 0.8249, 0.8249], ["Ge", "12d", 0.125, 0.8309, 0.0809], ["Ge", "24e", 0.0001, 0.2962, 0.0429], ["Ge", "24e", 0.0101, 0.3767, 0.3147], ["Ge", "24e", 0.0834, 0.5847, 0.6468]]}}, "notes_on_the_results": {"notes": ["It was stopped before it finished."]}, "run_times": {"this_calculation": ["The learned potential PET-MAD, first guess at the structure, which DFT may not use (124 atoms): 21 s on 4 vCPUs (AMD EPYC).", "VASP, vdW-DF3-opt2 single point (124 atoms, 4 k-points, spin-polarised, light settings): 2.0 h on 32 vCPUs (AMD EPYC).", "The learned potential PET-OMat, finite-difference Hessian to precondition DFT's relaxation (124 atoms): 22 s on 4 vCPUs (AMD EPYC).", "VASP, vdW-DF3-opt2 relaxation, unfinished (124 atoms, 2×2×2 k-mesh): 10 h on 32 vCPUs (AMD EPYC).", "Together these used 383 vCPU-hours."]}}